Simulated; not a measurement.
{"formula": "Eu2NiRhIn4", "space_group": "Amm2", "property": "Bader charges", "method": {"name": "r²SCAN, with Bader's analysis of the density", "program": "our DFT code", "known_error": "In our tests on over 100 crystals, our DFT code's and VASP's mean charges of an element differed by 0.01 e in the median, and by about 0.3 e at most, in perchlorates, where our DFT code's match a calculation with all the electrons."}, "notes": ["Sites are numbered by element in the order of the structure's list, and are given only where an element's atoms differ by 0.05 e or more.", "A Bader charge is not an oxidation state: in a salt it's usually smaller, and in an alloy it also counts how the atoms share the space.", "Our own script averages the atoms' charges, and gives any maximum of the density on a bond between two like atoms of a non-metal or metalloid to those atoms.", "Electrons between the atoms, as in an electride, count as an atom's unless the density has a maximum there.", "The remaining notes are on the crystal's structure and ground state.", "r²SCAN puts Eu's filled 4f levels too high, which narrows the gap of a compound of divalent Eu or closes it, and its volume can be 5% too small.", "r²SCAN can choose the wrong magnetic order in a metal."], "structure": {"cell": {"a": 7.792, "b": 4.408, "c": 10.466}, "sites": [["Eu", "2a", 0, 0, 0], ["Eu", "2b", 0.5, 0, 0.1207], ["Ni", "2a", 0, 0, 0.2774], ["Rh", "2b", 0.5, 0, 0.8445], ["In", "4c", 0.192, 0, 0.7112], ["In", "4c", 0.2978, 0, 0.4068]], "relaxed_in": "r²SCAN", "starting_structure": "a calculated one from the Open Quantum Materials Database"}, "values": {"mean_charges_e": {"Eu": 1.25, "Ni": -0.77, "Rh": -1.16, "In": -0.14}, "charges_of_unlike_sites_e": {"In1": -0.19, "In2": -0.09}, "mean_basin_volumes_Å3": {"Eu": 20.6, "Ni": 18.2, "Rh": 23.1, "In": 24.3}}, "ground_state": {"method": "r²SCAN", "program": "our DFT code", "energy_above_hull_meV_per_atom": 13, "magnetic_order": "ferromagnetic"}, "run_times": {"this_property": ["Our DFT code, r²SCAN single point with Bader charges (8 atoms, 576 k-points, spin-polarised): 2.3 min on 16 vCPUs (Intel Xeon)."]}}